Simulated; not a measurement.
{"formula": "TlNdP2S7", "space_group": "P2_1/c", "property": "band gap under pressure", "method": {"name": "r²SCAN+rVV10, from cells of slightly less and more volume with the shape and atoms relaxed, at 0 K", "program": "our DFT code", "known_error": "In our tests of r²SCAN on nine mostly stiff crystals without moments, the gap's dE/d ln V was on average 1.0 eV from the measured one and its dE/dP 7 meV per GPa, though a soft crystal's error per GPa can be many times that; none of those tests used our PAW files with 4f in the core."}, "notes": ["With 4f held in the core, the band edges are those of the other electrons, and the real crystal may have a 4f level between them.", "The slopes leave out spin–orbit coupling, which can change them.", "The remaining notes are on the crystal's structure and ground state.", "Nd is calculated as trivalent, with its 4f electrons held in the core, so their moment and levels are left out. Its PAW file is pslibrary's, regenerated with an added f projector that was set by agreement with VASP.", "The gap in r²SCAN+rVV10 is usually too narrow, but the 4f levels that are left out, above all Pr's and Tb's, can really lie inside a wide gap, and make the real one narrower still.", "The ground state's values with spin–orbit coupling are our DFT code's without it, plus the changes that VASP finds in r²SCAN, since our DFT code can't add it with our PAW files that hold 4f electrons in the core."], "values": {"gap_slope_with_pressure_meV_per_GPa": -50.7, "gap_slope_with_log_volume_eV": 1.48, "least_direct_gap_slope_with_log_volume_eV": 1.43, "hydrostatic_bulk_modulus_GPa": 29.1}, "structure": {"cell": {"a": 9.633, "b": 12.268, "c": 9.019, "beta": 90.37}, "sites": [["Tl", "4e", 0.1056, 0.1898, 0.1262], ["Nd", "4e", 0.3551, 0.643, 0.6075], ["P", "4e", 0.2213, 0.5991, 0.9768], ["P", "4e", 0.3124, 0.0384, 0.8003], ["S", "4e", 0.1228, 0.7048, 0.1115], ["S", "4e", 0.1249, 0.5544, 0.789], ["S", "4e", 0.1597, 0.523, 0.4278], ["S", "4e", 0.2476, 0.0569, 0.5764], ["S", "4e", 0.3503, 0.1959, 0.8547], ["S", "4e", 0.4093, 0.6652, 0.9285], ["S", "4e", 0.4819, 0.5596, 0.3181]], "relaxed_in": "r²SCAN+rVV10", "starting_structure": "a calculated one from the Materials Project"}, "ground_state": {"method": "r²SCAN+rVV10", "program": "our DFT code", "energy_above_hull_meV_per_atom": 0, "band_gap_eV": 2.71, "band_gap_with_spin_orbit_eV": 2.68, "magnetic_order_without_4f_moments": "none"}, "notes_on_the_results": {"notes": ["With 2% less and more volume (steps of 0.02 in ln V), and the shape and atoms relaxed, the pressure changes by +0.62 and −0.54 GPa, which is a bulk modulus of 29.1 GPa. Each 1% of volume changes a by 0.41%, b by 0.39% and c by 0.19%, and the angles too.", "The r²SCAN+rVV10 gap changes by −31 meV when squeezed and by +28 meV when stretched, so dE/d ln V is 1.48 eV and dE/dP is −50.7 meV per GPa.", "The least direct gap changes by −30 meV when squeezed and by +27 meV when stretched, so its dE/d ln V is 1.43 eV and its dE/dP is −49.2 meV per GPa."]}, "run_times": {"this_property": ["Our DFT code, r²SCAN+rVV10 relaxation in a fixed cell, 7 runs (44 atoms, 36 k-points): from 18 s (1 step) to 83 s (6 steps) on 16 vCPUs, summing to 6.5 min.", "Our DFT code, r²SCAN+rVV10 single point with band energies, 3 runs (44 atoms, 12 k-points, bands at 23 k-points): 14 to 29 s each on 16 vCPUs (AMD EPYC), summing to 68 s.", "Together these used 2.0 vCPU-hours."]}}